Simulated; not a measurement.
{"formula": "CaCu2Al5", "space_group": "Immm", "property": "Bader charges", "method": {"name": "r²SCAN, with Bader's analysis of the density", "program": "our DFT code", "known_error": "In our tests on over 100 crystals, our DFT code's and VASP's mean charges of an element differed by 0.01 e in the median, and by about 0.3 e at most, in perchlorates, where our DFT code's match a calculation with all the electrons."}, "notes": ["Sites are numbered by element in the order of the structure's list, and are given only where an element's atoms differ by 0.05 e or more.", "A Bader charge is not an oxidation state: in a salt it's usually smaller, and in an alloy it also counts how the atoms share the space.", "Our own script averages the atoms' charges, and gives any maximum of the density on a bond between two like atoms of a non-metal or metalloid to those atoms.", "Electrons between the atoms, as in an electride, count as an atom's unless the density has a maximum there."], "structure": {"cell": {"a": 3.956, "b": 7.225, "c": 9.585}, "sites": [["Ca", "2a", 0, 0, 0], ["Cu", "4j", 0.5, 0, 0.2519], ["Al", "2d", 0.5, 0, 0.5], ["Al", "8l", 0, 0.1872, 0.3463]], "relaxed_in": "r²SCAN", "starting_structure": "a calculated one from the Alexandria database"}, "values": {"mean_charges_e": {"Ca": 1.38, "Cu": -2.93, "Al": 0.89}, "charges_of_unlike_sites_e": {"Al1": 0.85, "Al2": 0.9}, "mean_basin_volumes_Å3": {"Ca": 14.3, "Cu": 28.0, "Al": 13.3}}, "ground_state": {"method": "r²SCAN", "program": "our DFT code", "energy_above_hull_meV_per_atom": 0, "magnetic_order": "none"}, "run_times": {"this_property": ["Our DFT code, r²SCAN single point with Bader charges (8 atoms, 720 k-points): 36 s on 4 vCPUs (AMD EPYC)."]}}